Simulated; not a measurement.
{"formula": "MnInTaO6", "space_group": "P4_2nm", "property": "magnetocrystalline anisotropy and orbital moments", "method": {"name": "r²SCAN with spin–orbit coupling, in the projected form, by second variation, without the spins' canting", "program": "dft", "known_error": "On insulators with first-row d³ or high-spin d⁵ ions in our tests, it missed the measured anisotropy by up to 0.35 meV per magnetic atom. On eight of those in the DFT code, second variation missed by up to 0.13 meV, which was half of that crystal's measured value, and gave the wrong sign for one with a tiny anisotropy. r²SCAN has no unique form for spins that can tilt. On 60 random magnets with small cells, in the DFT code but with older PAW data and coarser k-meshes, the spin–orbit part in its multicollinear form, which we trust less, differed from the projected form's by a median of 21%, and had the other sign for 6."}, "notes": ["Spin–orbit coupling is added to the collinear state by second variation. In r²SCAN the spin moments within atomic spheres are Mn ±2.52 μB. This calculation leaves out the U, so its moments and gap differ from the ground state's. Without spin–orbit coupling, and on a rough k-mesh, the gap is about 1.9 eV.", "With so heavy an element, second variation can be a third off a self-consistent result.", "The anisotropy is for 0 K, and includes the dipolar energy. We haven't tested the orbital moments against measurements.", "The remaining notes are on the crystal's structure and ground state.", "In our tests on oxides, the gap in r²SCAN with a U missed measured ones by 0.5 eV on average, and was about as often too wide as too narrow.", "r²SCAN+U can choose the wrong magnetic order, or give one to a crystal that really has none."], "caution": "Some of these results are doubtful; see the notes after them.", "structure": {"cell": {"a": 4.682, "c": 9.207}, "sites": [["Mn", "2a", 0, 0, 0], ["In", "2a", 0, 0, 0.3323], ["Ta", "2a", 0, 0, 0.6637], ["O", "4c", 0.1802, 0.1802, 0.8382], ["O", "4c", 0.1996, 0.1996, 0.1505], ["O", "4c", 0.2125, 0.2125, 0.5139]], "relaxed_in": "r²SCAN+U (U = 1.7 eV on Mn)", "starting_structure": "a calculated one from the Alexandria database"}, "values": {"anisotropy_constant_MJ_per_m3": -0.13, "anisotropy_energy_meV_per_magnetic_atom": -0.083, "easy_plane_at_right_angles_to": "c", "direction_is_clear_of_the_known_error": false, "orbital_moments_μB": {"spins along c": {"Mn": -0.017}, "spins along a": {"Mn": -0.022}}}, "ground_state": {"method": "r²SCAN+U", "program": "dft", "energy_above_hull_meV_per_atom": 62, "magnetic_order": "antiferromagnetic"}, "notes_on_the_results": {"notes": ["In the calculated order, spins are opposed in all of the Mn–Mn pairs at 4.68 Å and in half at 5.67 Å. The real crystal's pattern can be another.", "The spins come out lying in the plane at right angles to c. Along c they cost 0.083 meV per magnetic atom more, so K = −0.132 MJ/m³. In our tests on insulators semilocal functionals have missed by as much as this K, so which direction is easiest is in some doubt.", "In meV per magnetic atom, the energy along a less that along c is made of −0.094 from spin–orbit coupling in second variation and +0.010 from the dipolar fields between the atoms (without a sample's shape). Half the change in each element's spin–orbit energy is Mn −0.054, In −0.002, Ta −0.031, O −0.005. That splits what two elements cause together equally between them, and would add up to the first part if second order were exact.", "Orbital moments are means over a site's atoms, projected on orthogonalised (Löwdin) atomic orbitals, in second variation, and positive where parallel to the atom's spin.", "The dipolar part is summed over the spin density of the run without spin–orbit coupling. It leaves out each atom's field on itself, taking an atom to be all the points that lie nearest to it. With touching spheres as the atoms, it would be +0.007 meV per magnetic atom, in place of +0.010.", "In its projected form, r²SCAN sees the spin density only along the direction that is being tested, so a tilt of the spins away from that direction has no exchange field. Symmetry lets the spins cant when they lie along some of these directions. The projected form leaves out the energy of that canting, which can exceed the whole anisotropy, and reverse its sign. Second variation in the multicollinear form, which includes canting but can also give an ion a false anisotropy, above all one of spin ½, would make the whole energy along a less that along c −0.045 meV per magnetic atom, in place of −0.083.", "The finest k-mesh has 256 points, with a smearing of 0.05 eV. The directions are compared by their free energies at that smearing. The PAW data and the cutoff, of 594 eV, are the defaults of the DFT code."]}, "run_times": {"this_property": ["r²SCAN single point (36 atoms, 32 k-points, spin-polarised): 31 s on 8 vCPUs (Intel Xeon).", "NumPy and SciPy, dipolar sum over the spin density: 21 s on 8 vCPUs (Intel Xeon).", "r²SCAN single point with force-theorem magnetic anisotropy, continued from the converged state, 3 runs (36 atoms, 32 k-points, spin-polarised): from 3.5 min to 12 min (256-point k-mesh for the non-self-consistent bands) on 8 vCPUs (Intel Xeon), summing to 22 min.", "Together these used 3.0 vCPU-hours."]}}